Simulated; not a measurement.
{"formula": "CaIr2Ga2", "space_group": "I4/mmm", "property": "plasma frequency and Fermi velocity", "method": {"name": "r²SCAN", "program": "The DFT code and BoltzTraP2 26.3.1", "known_error": "In our tests on 28 metals, its plasma frequencies missed the measured ones by 13% in the median and were mostly too high, most of all in the magnets Fe and FeSn, at 1.7 and 2.6 times the measured."}, "notes": ["BoltzTraP2 interpolated the bands from 525 irreducible k-points. The sums over the Fermi surface are at 300 K, without spin–orbit coupling. The plasma frequency is Drude's, unscreened. All electrons are taken to have one mean free path λ, which isn't calculated. Correlations that make electrons heavier are left out."], "values": {"plasma_frequency_eV": 4.74, "rms_fermi_velocity_1e5_m_per_s": 7.25, "resistivity_times_mean_free_path_1e-16_ohm_m2": 16.2, "lowest_plasma_frequency_eV": 4.41, "highest_plasma_frequency_eV": 5.34, "resistivity_times_mean_free_path_along_best_axis_1e-16_ohm_m2": 12.6, "resistivity_times_mean_free_path_along_worst_axis_1e-16_ohm_m2": 18.9}, "structure": {"cell": {"a": 4.182, "c": 10.538}, "sites": [["Ca", "2a", 0, 0, 0], ["Ir", "4e", 0, 0, 0.3836], ["Ga", "4d", 0, 0.5, 0.25]], "relaxed_in": "r²SCAN", "starting_structure": "a calculated one from the Open Quantum Materials Database"}, "ground_state": {"method": "r²SCAN", "program": "dft", "energy_above_hull_meV_per_atom": 49, "magnetic_order": "none"}, "notes_on_the_results": {"notes": ["The plasma frequency is 4.41 eV in the ab plane and 5.34 along c, with a root mean square of 4.74. On their own k-mesh, these sums have 0.30 states per eV and atom at the Fermi level.", "The resistivity times λ is 18.9 × 10⁻¹⁶ Ω m² in the ab plane and 12.6 along c, with a harmonic mean of 16.2.", "The remaining notes are on the crystal's structure and ground state.", "The crystal lies 49 meV per atom above another structure of this formula, one from OQMD in space group P4/nmm."]}, "run_times": {"this_property": ["r²SCAN single point with band energies, 4 runs (5 atoms, 512 k-points): from 16 s to 26 s (both of those: bands at 320 k-points) on 4 vCPUs (Intel Xeon), summing to 77 s.", "r²SCAN single point with band energies (5 atoms, 512 k-points, bands at 525 k-points): 7 s on 16 vCPUs (Intel Xeon).", "BoltzTraP2, band interpolation and Boltzmann transport, 3 runs (5 atoms, 5 bands): from 8 s (210 irreducible k-points) to 16 s (525 irreducible k-points) on 4 vCPUs (Intel Xeon), summing to 36 s.", "Together these used 9.4 vCPU-minutes."]}}